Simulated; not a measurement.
{"formula": "Tl2CuAsO4", "space_group": "P2_1", "property": "second-order optical susceptibility", "method": {"name": "r²SCAN perturbation theory to third order, for the electrons at low frequency with the ions held", "program": "The DFT code, with our own scripts for the figures over directions", "known_error": "In our tests on 17 crystals with gaps over 1.5 eV in r²SCAN, a main entry was typically 15% from the one measured with infrared light and at worst 3 times it, in NaNO₂, and small entries were far rougher."}, "notes": ["The response has local fields but no excitons, and keeps r²SCAN's own gap, which is about 2.0 eV on its k-mesh, though a mesh can miss the band edges.", "d is half of χ⁽²⁾, in Voigt's notation with x along a, y along b and z normal to both. Symmetry, and Kleinman's at low frequency, gives the entries that aren't listed, and all change sign in the inverted crystal.", "A powder's d is Kurtz and Perry's root mean square over orientations, which ignores phase matching. The largest d is a size, without its sign.", "Copper's filled 3d levels lie too high in r²SCAN, which often makes the gap far too narrow, so the electrons' response may be several times too large.", "The tests that give the known error had no compound of Tl.", "The values leave out spin–orbit coupling.", "The remaining notes are on the crystal's structure and ground state.", "r²SCAN binds monovalent Cu in oxides too weakly against divalent Cu and the metal, by about 0.1 eV for each Cu atom in our test against measurement. So it makes Cu₂O unstable against CuO and Cu, though the real one is stable.", "r²SCAN puts Cu's and Ag's filled d levels too high, so such a compound's gap is typically 0.8 to 1.5 eV too narrow, and can close.", "With spin–orbit coupling a gap in r²SCAN is usually too narrow, so it needn't be nearer the real one than the gap without."], "caution": "The crystal's structure or ground state is in some doubt; see the notes after the results.", "values": {"powder_d_pm_per_V": 4.26, "largest_d_with_pump_and_harmonic_polarised_alike_pm_per_V": 9.31, "light_polarised_for_that_d": "along b", "d_pm_per_V": {"d22": 9.31, "d16": -2.13, "d23": 1.73, "d14": -0.58}, "refractive_indices_for_light_polarised": {"at θ = 29° from z and φ = 0° from x": 2.145, "at θ = 61° from z and φ = 180° from x": 2.198, "along b": 2.211}, "miller_ratio_pm_per_V": 0.079}, "structure": {"cell": {"a": 6.283, "b": 5.243, "c": 8.672, "beta": 98.08}, "sites": [["Tl", "2a", 0.1749, -0.0332, 0.1708], ["Tl", "2a", 0.2778, 0.5, 0.5023], ["Cu", "2a", 0.4001, 0.3792, 0.9934], ["As", "2a", 0.2153, 1.003, 0.7658], ["O", "2a", 0.0415, 0.8876, 0.8799], ["O", "2a", 0.1301, 0.959, 0.5751], ["O", "2a", 0.2384, 0.3286, 0.7997], ["O", "2a", 0.5323, 0.3781, 0.1952]], "relaxed_in": "r²SCAN", "starting_structure": "a calculated one from the Materials Project"}, "ground_state": {"method": "r²SCAN", "program": "dft", "energy_above_hull_meV_per_atom": 29, "magnetic_order": "none"}, "notes_on_the_results": {"notes": ["Miller's ratio is the powder's d over the cube of the mean linear susceptibility. The run bounds its own numerical error at 0.01 pm/V in an entry of d.", "The remaining notes are on the crystal's structure and ground state.", "The crystal's relaxation moved far from the starting structure.", "Another structure of this formula, one from the Materials Project in space group P2_1/c, lies 11 meV per atom below the crystal."]}, "run_times": {"this_property": ["r²SCAN DFPT Raman tensors and χ⁽²⁾ with their ground state (16 atoms, 60 k-points, further k-points of its own for the field's response): 4.5 min on 16 vCPUs (Intel Xeon)."]}}